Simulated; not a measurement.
{"reaction": "InMe2F → InMe2 + F", "what": "Loss of F from fluorodimethylindium as a radical, in the gas", "ligands": {"Me": "methyl"}, "about": "Each species is calculated as one uncharged molecule in vacuum, in its lowest form found, whatever its form in a real solid, liquid or vapour. Molecules are chosen to fill series, and some have never been made.", "series": ["Loss of F from MMe2F as a radical, in the gas", "Loss of X from InMe2X as a radical, in the gas", "Loss of F from InFZ2 as a radical, in the gas", "Loss of F from InFₙMe₃₋ₙ as a radical, in the gas"], "method": {"program": "The DFT code, in Gaussian basis sets, with all electrons and scalar relativity (X2C).", "structures": "Shapes, conformers and spins were searched with the learned potential OrbMol-v2. The lowest few of each spin were then relaxed in PBE0-D3(BJ), which also gave the harmonic vibrations. That used x2c-TZVPPall on C and H, and the energies' basis on other atoms.", "energies": "Single points on those structures, each with a search for lower electronic states, in x2c-TZVPPall (quadruple zeta from K on) with added diffuse functions, and with no counterpoise correction. Open shells are unrestricted, and so is a singlet where that lowers it. Each species has the spin that is lowest in ωB97M-V, which is the main method. ωB97M(2) is a double hybrid.", "CCSD(T)": "On restricted Hartree–Fock orbitals, in x2c-TZVPPall, plus MP2's change on going to x2c-QZVPPall with added diffuse functions. Hf to Hg instead have cc-pwCVTZ-PP and cc-pwCVQZ-PP, with core potentials. The valence is correlated, with any shells just under it, and the rest is frozen. It isn't extrapolated to a complete basis.", "thermal_terms": "An ideal gas at 1 bar, of rigid rotors with PBE0-D3(BJ)'s unscaled harmonic vibrations. The entropy of modes under about 100 cm⁻¹ is damped by Grimme's formula. Only one conformer counts, so entropies and free energies of floppy molecules are rough. All the methods share these terms, and the spin–orbit shift.", "charges_and_bond_orders": "Intrinsic charges and spin populations come from the DFT code's own form of intrinsic atomic orbitals, and bond orders are Wiberg–Mayer indices in similar orbitals.", "spin_orbit_coupling": "Its shift is that of self-consistent two-component PBE0, in a triple-zeta basis with spin–orbit core potentials on heavy atoms. A light degenerate radical has its first-order lowering instead, and a free F, Cl or Br atom has its hydride's shift plus that lowering (an atom's from the DFT code's built-in PBE atom)."}, "check_against_measurements": "This reaction counts as unchecked, as the check had too few cases like it. On 36 measured main-group bond enthalpies (nearly all to H, halogens or alkyls, and none of them to Ga or In), ωB97M-V is off by a mean of 10 kJ/mol (3.1%), and passes the marks that were set beforehand.", "check_of_the_search": "Of 139 random reactions that were searched again, with 2.5 times the effort and other random starts, 0 of 263 species and 2 of 32 saddles came out over 4 kJ/mol lower. The largest fall in a barrier was 41 kJ/mol (13%). The reaction enthalpies moved by a mean of 0.1 kJ/mol (0.04%). That leaves out 1 whose repeat hadn't ended.", "products_less_reactants": {"enthalpy_at_298_K_kJ_per_mol": {"ωB97M-V": 508.9, "PBE0-D3(BJ)": 493.1, "r²SCAN-D4": 503.5, "ωB97M(2)": 507.9, "CCSD(T)": 505.7}, "agreement": "The 5 values agree on its sign. They span 16 kJ/mol, or 3% of ωB97M-V's.", "its_parts_kJ_per_mol": {"ωB97M-V electronic energy": 516.9, "spin–orbit shift": -2.0, "PBE0-D3(BJ) zero-point energy": -9.1, "heating to 298 K": 3.1}, "PBE0-D3(BJ)_entropy_at_298_K_J_per_mol_K": 134, "ωB97M-V_Gibbs_energy_at_1_bar_kJ_per_mol": {"298 K": 469, "500 K": 441, "700 K": 413}, "D3(BJ)_dispersion's_part_of_PBE0's_value_kJ_per_mol": 0.7}, "the_broken_bond_in_PBE0-D3(BJ)": {"ligand": "F", "distances_Å": {"In–F": 1.982}, "bond_order": 0.59, "relaxed_force_constant_N_per_m": 281, "ligand's_intrinsic_charge_e": -0.65, "ligand's_Bader_charge_e": -0.77, "electronic_energy_to_part_the_unrelaxed_fragments_kJ_per_mol": 520, "their_relaxation_afterwards_kJ_per_mol": {"the rest": -20, "the ligand": 0}}, "ceilings_on_the_rate": {"method": "A rough ceiling, as no path was searched: the equilibrium constant, times the rate at which the two products would rejoin if every collision of hard spheres 5 Å across did so, and at most kT/h. A barrier to rejoining, a change of spin or the need to line up makes the real rate lower, perhaps by powers of ten. It's the forward rate alone, in the high-pressure limit, so a small molecule at a reactor's pressure can be far slower, and a surface far faster. The rates aren't checked against measurements, and an error of 10 kJ/mol changes one 8-fold at 300 °C. The methods share their entropies, whose error can be tenfold too, and isn't in the spread.", "200 °C": {"log10_of_the_rate_per_s": {"ωB97M-V": -39.2, "PBE0-D3(BJ)": -37.4, "r²SCAN-D4": -38.6, "ωB97M(2)": -39.0, "CCSD(T)": -38.8}, "spread_across_methods_in_powers_of_ten": 1.7, "in_ωB97M-V": {"set_by": "the products' parting", "ΔH_kJ_per_mol": 510, "log10_of_the_prefactor_of_exp(−ΔH/RT)_per_s": 17.1}}, "300 °C": {"log10_of_the_rate_per_s": {"ωB97M-V": -29.4, "PBE0-D3(BJ)": -27.9, "r²SCAN-D4": -28.9, "ωB97M(2)": -29.3, "CCSD(T)": -29.1}, "spread_across_methods_in_powers_of_ten": 1.4, "in_ωB97M-V": {"set_by": "the products' parting", "ΔH_kJ_per_mol": 510, "log10_of_the_prefactor_of_exp(−ΔH/RT)_per_s": 17.1}}, "400 °C": {"log10_of_the_rate_per_s": {"ωB97M-V": -22.5, "PBE0-D3(BJ)": -21.2, "r²SCAN-D4": -22.1, "ωB97M(2)": -22.4, "CCSD(T)": -22.2}, "spread_across_methods_in_powers_of_ten": 1.2, "in_ωB97M-V": {"set_by": "the products' parting", "ΔH_kJ_per_mol": 510, "log10_of_the_prefactor_of_exp(−ΔH/RT)_per_s": 17.1}}}, "species": [{"species": "InMe2F", "name": "fluorodimethylindium", "formula": "C2H6FIn", "spin": "singlet", "starts_relaxed": {"by the learned potential": 16, "by DFT, until clearly higher": 1}, "in_PBE0-D3(BJ)": {"bonds_to_the_centre": [{"ligand": "Me", "count": 2, "distances_Å": {"In–C": 2.132}, "bond_order": 0.86, "relaxed_force_constant_N_per_m": 201, "ligand's_intrinsic_charge_e": -0.29}, {"ligand": "F", "count": 1, "distances_Å": {"In–F": 1.982}, "bond_order": 0.59, "relaxed_force_constant_N_per_m": 281, "ligand's_intrinsic_charge_e": -0.65}], "angles_degrees": {"C–In–C": [145], "C–In–F": [108]}, "centre's_charge_e": {"intrinsic": 1.22, "Bader": 1.43}, "dipole_moment_D": 3.74, "highest_filled_level_eV": -7.77, "orbital_gap_eV": 6.73, "zero_point_energy_kJ_per_mol": 190.4, "entropy_at_298_K_J_per_mol_K": 365, "strongest_harmonic_infrared_bands_[cm⁻¹,km/mol]": [[138, 19], [546, 137], [734, 49], [754, 51], [3064, 16]], "atoms_Å": "In 0.000 0.000 0.000; C 0.707 -2.006 0.143; H 1.796 -1.992 0.094; H 0.393 -2.492 1.064; H 0.333 -2.566 -0.715; C -0.993 1.572 1.041; H -0.437 2.497 0.887; H -1.082 1.368 2.106; H -1.989 1.697 0.615; F 0.437 0.664 -1.816"}}, {"species": "InMe2", "name": "dimethylindium", "formula": "C2H6In", "spin": "doublet", "⟨S²⟩_in_ωB97M-V": 0.754, "starts_relaxed": {"by the learned potential": 16, "by DFT, until clearly higher": 1}, "in_PBE0-D3(BJ)": {"bonds_to_the_centre": [{"ligand": "Me", "count": 2, "distances_Å": {"In–C": 2.196}, "bond_order": 0.87, "relaxed_force_constant_N_per_m": 154, "ligand's_intrinsic_charge_e": -0.31}], "angles_degrees": {"C–In–C": [118]}, "centre's_charge_e": {"intrinsic": 0.63, "Bader": 0.77}, "centre's_intrinsic_spin_population": 0.71, "dipole_moment_D": 0.25, "highest_filled_level_eV": -4.88, "orbital_gap_eV": 2.68, "zero_point_energy_kJ_per_mol": 181.3, "entropy_at_298_K_J_per_mol_K": 340, "strongest_harmonic_infrared_bands_[cm⁻¹,km/mol]": [[467, 48], [718, 47], [3043, 39], [3134, 24], [3164, 14]], "atoms_Å": "In 0.000 0.000 0.000; C 1.225 0.946 -1.559; H 1.843 1.720 -1.097; H 1.878 0.186 -1.992; H 0.613 1.384 -2.345; C 0.968 -0.555 1.892; H 0.259 -0.539 2.718; H 1.372 -1.564 1.794; H 1.788 0.138 2.093"}}, {"species": "F", "name": "fluorine atom", "formula": "F", "smiles": "[F]", "spin": "doublet", "⟨S²⟩_in_ωB97M-V": 0.752}], "run_times": ["search over shapes, conformers and spins, with the learned potential OrbMol-v2, 2 runs (9 to 10 atoms): 23 s each on 4 vCPUs (AMD EPYC).", "PBE0-D3(BJ) relaxations and vibrations, in the DFT code, 3 runs (1 to 10 atoms): 4 to 76 s each on 4 vCPUs (AMD EPYC).", "single points in four functionals, with PBE0's charges and bond orders, in the DFT code, 3 runs (1 to 10 atoms): 3 to 70 s each on 4 vCPUs (AMD EPYC).", "PBE0 single points without and with spin–orbit coupling, in the DFT code, 3 runs (2 to 10 atoms): 3 to 22 s each on 4 vCPUs (AMD EPYC).", "CCSD(T) in a triple-zeta basis, and MP2 in a quadruple-zeta one, in the DFT code (10 atoms): 14 s on 16 vCPUs (AMD EPYC).", "CCSD(T) in a triple-zeta basis, and MP2 in a quadruple-zeta one, in the DFT code (9 atoms): 49 s on 8 vCPUs (AMD EPYC).", "CCSD(T) in a triple-zeta basis, and MP2 in a quadruple-zeta one, in the DFT code (1 atoms): 4 s on 4 vCPUs (AMD EPYC).", "PBE0-D3(BJ) single points of the two unrelaxed fragments, in the DFT code (9 atoms): 9 s on 4 vCPUs (AMD EPYC)."]}